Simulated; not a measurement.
{"formula": "Ir2CrGa", "space_group": "P4/mmm", "property": "electric field gradients and quadrupole couplings", "method": {"name": "r²SCAN", "program": "dft", "known_error": "These runs use the DFT code's usual PAW data, as the ground state did."}, "notes": ["The gradients are for atoms at rest. Vzz is the tensor's principal value of largest size. A coupling is the size of eQVzz/h, for the isotope's tabulated quadrupole moment Q (Stone, IAEA, INDC(NDS)-0833, 2021).", "Spin–orbit coupling is left out, which can move the gradients at and beside Ir. In our tests it moved some heavy elements' by next to nothing, and Bi's in Bi₂Se₃ by over half.", "The gradients are those of the magnetic state, whose order, uneven filling of the orbitals or slight distortion can give a site a gradient or an asymmetry that the structure's symmetry forbids. Where it makes a site's atoms differ, the largest is given. An NQR line leaves out the hyperfine field of that order, which would split it.", "The remaining notes are on the crystal's structure and ground state.", "r²SCAN can give a metal moments that are too large, or that the real one lacks, and can choose the wrong order."], "caution": "Some of these results are doubtful; see the notes after them.", "values": {"sites": {"Ir": {"Vzz_1e21_V_per_m2": 17.0, "asymmetry": 0.0, "Vzz_axis": "along c", "isotope": "191Ir", "quadrupole_coupling_size_MHz": 335, "highest_NQR_line_MHz": 168}, "Cr": {"Vzz_1e21_V_per_m2": -1.24, "asymmetry": 0.0, "isotope": "53Cr", "quadrupole_coupling_size_MHz": 4.51, "highest_NQR_line_MHz": 2.26}, "Ga": {"Vzz_1e21_V_per_m2": -3.2, "asymmetry": 0.0, "isotope": "69Ga", "quadrupole_coupling_size_MHz": 13.3, "highest_NQR_line_MHz": 6.63}}}, "structure": {"cell": {"a": 2.834, "c": 6.829}, "sites": [["Ir", "2g", 0, 0, 0.2544], ["Cr", "1c", 0.5, 0.5, 0], ["Ga", "1d", 0.5, 0.5, 0.5]], "relaxed_in": "r²SCAN", "starting_structure": "a calculated one from the Alexandria database"}, "ground_state": {"method": "r²SCAN", "program": "dft", "energy_above_hull_meV_per_atom": 0, "magnetic_order": "antiferromagnetic"}, "notes_on_the_results": {"notes": ["By Löwdin's projections in the DFT code, Ir's d orbitals hold 8.06 electrons, and dxy + dx²−y² − (dxz + dyz)/2 − dz² is −0.08, with z along the axis of Vzz. These counts move charge from anions to cations, so they compare only between sites with like neighbours, and to about 0.03 electron. A positive imbalance makes Vzz more positive, but uneven p orbitals, which aren't counted, often outweigh it.", "The gradient at Ir is less sure than the known error says.", "At Cr and Ga, a coarser mesh of k-points may change the gradient by up to a quarter, or by 0.04 × 10²¹ V/m² where it is small."]}, "run_times": {"this_property": ["r²SCAN single point with electric field gradients (8 atoms, 3,888 k-points, spin-polarised): 59 s on 16 vCPUs (Intel Xeon).", "r²SCAN single point with electric field gradients on a coarser k-mesh as a check (8 atoms, 1,728 k-points, spin-polarised): 3.4 min on 4 vCPUs (Intel Xeon).", "r²SCAN single point (8 atoms, 800 k-points, spin-polarised): 30 s on 4 vCPUs (AMD EPYC).", "Together these used 31 vCPU-minutes."]}}